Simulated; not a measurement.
{"formula": "YRu4P12", "space_group": "Im-3", "property": "core-level shift in X-ray photoemission", "of": {"line": "Ru 3d", "reference": "ruthenium, in space group 194"}, "method": {"name": "r²SCAN without spin–orbit coupling, with a core electron lifted to the Fermi level on one atom in a supercell of 34 atoms, and the valence electrons relaxed (ΔSCF). Our own script subtracts the reference crystal's result", "program": "VASP 6.6.1", "known_error": "In our tests on 43 lines of metals it missed the measured shifts by 0.3 eV on average, and Pd's and Pt's in intermetallics were about 0.6 too high."}, "notes": ["A positive shift is a higher binding energy than the reference's. The initial-state part is from the level's depth in the ground state, and the screening part is positive where the hole is screened less well than in the reference. Satellites, vibrations and surfaces are left out.", "The level's depth is from the crystal's own cell, and the screening part from two runs of the supercell with the same settings, with the hole and without. There the hole's atom is a species of its own, and the others may have softer PAW files.", "The reference was calculated at its measured structure."], "values": {"binding_energy_from_the_fermi_level_eV": 279.4, "binding_energy_shift_eV": -0.6, "initial_state_part_eV": -1.1, "screening_part_eV": 0.5, "counted_from": "the Fermi level", "reference_counted_from": "the Fermi level"}, "structure": {"cell": {"a": 8.051}, "sites": [["Y", "2a", 0, 0, 0], ["Ru", "8c", 0.25, 0.25, 0.25], ["P", "24g", 0, 0.1426, 0.357]], "relaxed_in": "r²SCAN", "starting_structure": "a calculated one from the Materials Cloud three-dimensional crystals database, as copied in the data set Massive Atomic Diversity"}, "ground_state": {"method": "r²SCAN", "program": "our DFT code", "energy_above_hull_meV_per_atom": 50, "magnetic_order": "none"}, "run_times": {"this_property": ["VASP, r²SCAN ground state with its core levels, 2 runs: 35 s (2 atoms, 9,216 k-points) and 2.3 min (17 atoms, 7×7×7 k-mesh) on 16 vCPUs (AMD EPYC).", "VASP, r²SCAN ΔSCF core-level binding energy from a ground state and a core-hole run, 2 runs: 4.5 min (34 atoms, 54 k-points) and 7.2 min (36 atoms, 4×4×4 k-mesh) on 16 vCPUs (AMD EPYC).", "Together these used 3.9 vCPU-hours.", "Its runs, timed or not, include those on its reference."]}}